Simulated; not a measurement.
{"formula": "Ca2Cu3AgGa4", "space_group": "P-4m2", "property": "relaxed structure and formation energy", "method": {"name": "r²SCAN", "program": "dft", "known_error": "On alloys and other crystals with few anions or none in our tests, it missed measured formation enthalpies by 0.05 eV per atom and volumes by 1.5% on average. Its competing phases and elements may have used any of our builds. Put on one zero, their energies agreed within 0.13 meV per atom in nine of ten, but about one magnetic run in fifty ended in another state."}, "notes": ["The hull is built from a list of measured and predicted phases of these elements, in the same method. Most of those were relaxed by a learned potential and then loosely by DFT, which in a few left the potential's cell as it was.", "In our tests the cohesive energies of 22 transition metals missed by 0.4 eV per atom on average, and a compound carries its elements' errors in proportion.", "The states at the Fermi level are averaged over about 0.1 eV.", "A label such as Cu1 counts that element's sites, in the structure's order.", "The formation energy is relative to fcc Ca, fcc Cu, fcc Ag and α-Ga.", "Our list of phases has no other structure of this formula, so none was compared."], "values": {"formation_energy_eV_per_atom": -0.321, "energy_above_hull_meV_per_atom": 46, "cohesive_energy_eV_per_atom": 3.33, "band_gap_eV": 0.0, "states_at_fermi_level_per_eV_per_atom": 0.45, "unenhanced_sommerfeld_coefficient_mJ_per_K2_per_mol_of_atoms": 1.06, "density_g_per_cm3": 6.05, "volume_Å3_per_atom": 18.05, "magnetic_order": "none", "dimensions_of_bonding": 3, "is_polar": false, "nearest_neighbours_Å": {"Cu–Ga": 2.42, "Ag–Ga": 2.56, "Ca–Cu": 3.15}, "neighbours": {"Ca": "6 Cu (4 at 3.15 and 2 at 3.43 Å), 8 Ga (4 at 3.16 and 4 at 3.30 Å) and 2 Ag at 3.43 Å", "Cu1": "4 Ga at 2.56 Å, 4 Ag at 2.91 Å and 4 Ca at 3.43 Å [distorted cuboctahedron]", "Cu2": "5 Ga (1 at 2.42 and 4 at 2.48 Å) and 4 Ca at 3.15 Å", "Ag": "4 Ga at 2.56 Å, 4 Cu at 2.91 Å and 4 Ca at 3.43 Å [distorted cuboctahedron]", "Ga1 and Ga2": "4 Cu at 2.48 Å, 4 Ga at 2.91 Å and 4 Ca at 3.30 Å [distorted cuboctahedron]", "Ga3": "3 Cu (1 at 2.42 and 2 at 2.56 Å), 2 Ag at 2.56 Å and 4 Ca at 3.16 Å"}, "lowest_mixture_of_other_formulas": [{"formula": "CaCu9Ga4", "space_group": "I4/mcm", "share_of_atoms": 0.467, "formation_energy_eV_per_atom": -0.201, "structure_is_from": "Alexandria"}, {"formula": "CaGa2", "space_group": "P6_3/mmc", "share_of_atoms": 0.367, "formation_energy_eV_per_atom": -0.601, "structure_is_from": "the Materials Project"}, {"formula": "Ca2Ag7", "space_group": "Cmcm", "share_of_atoms": 0.1, "formation_energy_eV_per_atom": -0.218, "structure_is_from": "the Materials Project"}, {"formula": "CaAgGa", "space_group": "Imm2", "share_of_atoms": 0.067, "formation_energy_eV_per_atom": -0.464, "structure_is_by_analogy": true}], "energy_above_that_mixture_meV_per_atom": 46}, "structure": {"cell": {"a": 4.121, "c": 10.633}, "sites": [["Ca", "2g", 0, 0.5, 0.2576], ["Cu", "1a", 0, 0, 0], ["Cu", "2g", 0, 0.5, 0.6295], ["Ag", "1b", 0.5, 0.5, 0], ["Ga", "1c", 0.5, 0.5, 0.5], ["Ga", "1d", 0, 0, 0.5], ["Ga", "2g", 0, 0.5, 0.8567]], "relaxed_in": "r²SCAN", "before_relaxation": {"source": "a calculated one from the Alexandria database", "space_group": "P-4m2", "cell": {"a": 4.125, "c": 10.971}, "sites": [["Ca", "2g", 0, 0.5, 0.259], ["Cu", "1a", 0, 0, 0], ["Cu", "2g", 0, 0.5, 0.6326], ["Ag", "1b", 0.5, 0.5, 0], ["Ga", "1c", 0.5, 0.5, 0.5], ["Ga", "1d", 0, 0, 0.5], ["Ga", "2g", 0, 0.5, 0.8548]]}}, "notes_on_the_results": {"notes": ["DFT reaches this structure both by itself and after a learned potential has taken the relaxation's first steps. No distortion of lower symmetry was looked for, except any that an order of spins or orbitals brings, so the crystal may be unstable against one.", "No lower state came from starting with parallel spins."]}, "run_times": {"relaxation_and_ground_state": ["The learned potential PET-MAD, first guess at the structure, which DFT may not use (10 atoms): 18 s on 4 vCPUs (AMD EPYC).", "r²SCAN single point, 6 runs (10 atoms): from 12 s (196 k-points, light settings) to 32 s (486 k-points) on 4 vCPUs (AMD EPYC), summing to 2.1 min.", "r²SCAN relaxation, 2 runs (10 atoms): 17 s (100 k-points, 4 steps) and 41 s (200 k-points, 7 steps) on 4 vCPUs (AMD EPYC).", "r²SCAN relaxation (10 atoms, 486 k-points, 6 steps): 19 s on 16 vCPUs (AMD EPYC).", "r²SCAN single point with band energies (10 atoms, 256 k-points, bands at 126 k-points): 16 s on 16 vCPUs (AMD EPYC).", "Together these used 23 vCPU-minutes."]}}